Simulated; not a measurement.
{"series": "IrO(CH2CHCHCH2)* → Ir(CH2CHCHCH2)* + O*, on the clean faces of conductors", "what_changes": "the face", "about": "These values are gathered from the members' own records, and the series may have further members that aren't given here. A pair of members is compared in the methods that have both. The methods disagree on it if two put it in opposite orders, each by more than any stated margin, and it's otherwise too close to tell if one is within that margin. Signs are counted likewise. A percentage is null where the mean size is within the margin. Agreement between methods doesn't show that they're right.", "quantities": [{"quantity": "the reaction's energy, in eV", "methods_and_checks": ["Plane-wave PAW DFT. rev-vdW-DF2 made the structures and vibrations, from starts that learned potentials proposed, and r²SCAN+rVV10, optB88-vdW and RPBE are single points on those structures. optB88-vdW is close kin to rev-vdW-DF2, so their agreement shows little, and RPBE has no dispersion, so it binds large fragments too weakly. A star marks what is adsorbed. Each fragment is alone in its cell on a clean face, where a film that grows is crowded and rough. Energies are electronic, with no zero-point energy unless they say so. Against 9 binding energies of H, O and small molecules on Ru, Rh and Ir, derived from measurements, the mean absolute error was 0.33 eV (29% of the mean size) in rev-vdW-DF2, 0.49 (43%) in r²SCAN+rVV10, 0.33 (29%) in optB88-vdW and 0.29 (25%) in RPBE. In rev-vdW-DF2, all of them were too strong. RPBE's error is mostly that of NH₃ and two alkanes, which it binds too weakly or not at all. In rev-vdW-DF2, 7 differences between them of over 0.2 eV (0.61 on average) were 25% off, and 100% had the right sign. So rev-vdW-DF2 missed our pass mark (0.2 eV and 25%, with differences under 50% off and 85% right in sign). Trends between faces are barely tested. No measured case had a halogen, a precursor or a large ligand, or was on Mo or a compound. In all 26 whole reactions that were checked against tabulated enthalpies (of metal halides, carbonyls and RuO₄), all four methods put the way from the gaseous precursor to the film too far uphill, by a mean 1.6 to 1.9 eV a molecule (47% to 57% of the mean size). Their spread doesn't show this error, and how it's shared among the steps is unknown."], "members": [{"member": "Ir(100)", "rev-vdW-DF2": -0.17, "r²SCAN+rVV10": -0.21, "optB88-vdW": -0.19, "RPBE": -0.27}, {"member": "Ir(111)", "rev-vdW-DF2": 0.01, "r²SCAN+rVV10": 0.09, "optB88-vdW": -0.01, "RPBE": -0.36}, {"member": "Ir(211)", "rev-vdW-DF2": -0.63, "r²SCAN+rVV10": -0.71, "optB88-vdW": -0.63, "RPBE": -0.74}], "agreement": {"margin": 0.05, "all methods but RPBE": {"on_each_member's_sign": {"agree": 2, "disagree": 0, "too_close_to_tell": 1}, "on_each_pair's_order": {"agree": 3, "disagree": 0}}, "all methods": {"on_each_member's_sign": {"agree": 2, "disagree": 1}, "on_each_pair's_order": {"agree": 2, "disagree": 1}}, "r²SCAN+rVV10 against rev-vdW-DF2": {"on_each_member's_sign": {"agree": 2, "disagree": 0, "too_close_to_tell": 1}, "on_each_pair's_order": {"agree": 3, "disagree": 0}, "mean_difference": -0.0133, "mean_absolute_difference_as_percent_of_the_mean_size": 24.7, "mean_absolute_difference_in_changes_between_members_as_percent_of_their_mean_size": 25.0}, "optB88-vdW against rev-vdW-DF2": {"on_each_member's_sign": {"agree": 2, "disagree": 0, "too_close_to_tell": 1}, "on_each_pair's_order": {"agree": 3, "disagree": 0}, "mean_difference": -0.0133, "mean_absolute_difference_as_percent_of_the_mean_size": 4.9, "mean_absolute_difference_in_changes_between_members_as_percent_of_their_mean_size": 3.1}, "RPBE against rev-vdW-DF2": {"on_each_member's_sign": {"agree": 2, "disagree": 0, "too_close_to_tell": 1}, "on_each_pair's_order": {"agree": 2, "disagree": 1}, "mean_difference": -0.193, "mean_absolute_difference_as_percent_of_the_mean_size": 71.6, "mean_absolute_difference_in_changes_between_members_as_percent_of_their_mean_size": 42.2}}}, {"quantity": "the barrier, as the rise from the reactants to the highest of them, the top and the products, in eV", "methods_and_checks": ["Plane-wave PAW DFT. rev-vdW-DF2 made the structures and vibrations, from starts that learned potentials proposed, and r²SCAN+rVV10, optB88-vdW and RPBE are single points on those structures. optB88-vdW is close kin to rev-vdW-DF2, so their agreement shows little, and RPBE has no dispersion, so it binds large fragments too weakly. A star marks what is adsorbed. Each fragment is alone in its cell on a clean face, where a film that grows is crowded and rough. Energies are electronic, with no zero-point energy unless they say so. Against 15 barriers of small molecules on Ru, Rh, Ir and NiAl, derived from measurements (three are those of functionals that match molecular beams, one of them RPBE), the mean absolute error was 0.41 eV (46% of the mean size) in rev-vdW-DF2, 0.50 (55%) in r²SCAN+rVV10, 0.35 (39%) in optB88-vdW and 0.16 (18%) in RPBE. On average rev-vdW-DF2 put the 7 from the gas 0.56 eV (77%) too low, the 5 splittings on the surface 0.29 eV (31%) too low and the 3 recombinations 0.28 eV (22%) too high. In rev-vdW-DF2, 29 differences between them of over 0.2 eV (0.87 on average) were 58% off, and 86% had the right sign. So rev-vdW-DF2 missed our pass mark (0.2 eV and 25%, with differences under 50% off and 85% right in sign). RPBE met it. Trends between faces are barely tested. No measured case had a halogen, a precursor or a large ligand, or was on Mo or a silicide. In all 26 whole reactions that were checked against tabulated enthalpies (of metal halides, carbonyls and RuO₄), all four methods put the way from the gaseous precursor to the film too far uphill, by a mean 1.6 to 1.9 eV a molecule (47% to 57% of the mean size). Their spread doesn't show this error, and how it's shared among the steps is unknown."], "members": [{"member": "Ir(100)", "rev-vdW-DF2": 0.64, "r²SCAN+rVV10": 0.62, "optB88-vdW": 0.64, "RPBE": 0.74}, {"member": "Ir(111)", "rev-vdW-DF2": 0.48, "r²SCAN+rVV10": 0.56, "optB88-vdW": 0.45, "RPBE": 0.32}, {"member": "Ir(211)", "rev-vdW-DF2": 0.56, "r²SCAN+rVV10": 0.6, "optB88-vdW": 0.53, "RPBE": 0.49}], "agreement": {"margin": 0.05, "all methods but RPBE": {"on_each_member's_sign": {"agree": 3, "disagree": 0}, "on_each_pair's_order": {"agree": 1, "disagree": 0, "too_close_to_tell": 2}}, "all methods": {"on_each_member's_sign": {"agree": 3, "disagree": 0}, "on_each_pair's_order": {"agree": 1, "disagree": 0, "too_close_to_tell": 2}}, "r²SCAN+rVV10 against rev-vdW-DF2": {"on_each_member's_sign": {"agree": 3, "disagree": 0}, "on_each_pair's_order": {"agree": 1, "disagree": 0, "too_close_to_tell": 2}, "mean_difference": 0.0333, "mean_absolute_difference_as_percent_of_the_mean_size": 8.3, "mean_absolute_difference_in_changes_between_members_as_percent_of_their_mean_size": 62.5}, "optB88-vdW against rev-vdW-DF2": {"on_each_member's_sign": {"agree": 3, "disagree": 0}, "on_each_pair's_order": {"agree": 3, "disagree": 0}, "mean_difference": -0.02, "mean_absolute_difference_as_percent_of_the_mean_size": 3.6, "mean_absolute_difference_in_changes_between_members_as_percent_of_their_mean_size": 18.8}, "RPBE against rev-vdW-DF2": {"on_each_member's_sign": {"agree": 3, "disagree": 0}, "on_each_pair's_order": {"agree": 3, "disagree": 0}, "mean_difference": -0.0433, "mean_absolute_difference_as_percent_of_the_mean_size": 19.6, "mean_absolute_difference_in_changes_between_members_as_percent_of_their_mean_size": 162.5}}}]}